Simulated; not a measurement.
{"reaction": "[Sb(OH)₃] + NO₃⁻ + H⁺ ⇌ [Sb(NO₃)(OH)₂(H₂O)]", "what": "Exchange of hydroxide, oxide or water for NO₃⁻, and a proton, to give Sb(III) with 1 × nitrate, at a net charge of 0", "ligand": {"name": "nitrate", "as_a_neutral_molecule": "HNO₃", "SMILES_without_its_movable_protons,_and_with_its_donors_numbered": "[O-:1][N+]([O-:2])=[O:3]"}, "about": "An equilibrium in water at 25 °C and infinite dilution, of the sort that decides what wet etches, cleans and polishes dissolve and keep in solution. A complex here has one central atom, and is given in its lowest form found, with whatever number of bound waters that has. Ions and ligands are crossed to fill series, so many of these species would really precipitate, polymerise or react further, or form too slowly to be seen, and none of that is considered.", "series": ["Exchange of hydroxide, oxide or water for NO₃⁻, and a proton, to give M(III) with 1 × nitrate, at a net charge of 0", "Exchange of hydroxide, oxide or water for L, with a charge of −1, and a proton, to give Sb(III) with 1 × L, at a net charge of 0", "Exchange of hydroxide, oxide or water for NO₃⁻, and a proton, to give Sb(III) with n × nitrate, at a net charge of 0", "Exchange of hydroxide, oxide or water for NO₃⁻, and a proton, to give Sb(III) with 1 × nitrate, at a net charge of q"], "method": {"solvent": "There are two models of the water, both inside a continuum. The fuller one gives each solute 12 explicit outer waters, beyond any that are bound to its centre. The other has no outer waters. The continuum has no hydrogen bonds, and hydrates small or highly charged ions too weakly, so without outer waters a reaction that neutralises charge is often too favourable by many powers of ten.", "structures": "The learned potential OrbMol-v2, with a cheap continuum and corrections from DFT, searched the number of bound waters, the donors, the protons' places, the shape and the conformation. The lowest forms were then relaxed in B3LYP-D4 by PySCF, in C-PCM water with SMD's radii, with def2-SVP on H to F, def2-TZVP on heavier atoms (less the main groups' f functions), and diffuse functions on N, chalcogens and halogens. They were ranked by their free energy in ωB97M-V, the main method, less 8 kJ/mol for each bound water, which is our estimate of its gain from outer waters. The lowest was given outer waters, as were any close second and any likely form with one or two more bound waters, which may last only among outer ones. The lowest of those was then taken, by that method and the potential's vibrations, or by DFT's own where those were in doubt. It's used in every method. The model with no outer waters uses the form from which that cluster was begun, which needn't be its own lowest. Except under its clusters, a species is described below as it is with no outer waters.", "outer_waters": "The learned potential searched about 250 arrangements of the outer waters on that form, and B3LYP-D4 relaxed the whole of the likeliest cluster in which the solute keeps its protons and ligands. Its vibrations are from one-sided differences of DFT's forces, less the potential's estimate of their anharmonic error. A solute X has the chemical potential of X(H₂O)₁₂, less that of (H₂O)₁₂ at a twelfth of the liquid's concentration. One minimum so stands for the liquid's many arrangements. Bound waters may come off as it relaxes, which leaves more than 12 outer ones, and those further ones are subtracted at water's own chemical potential. The solute's conformation isn't searched again among the waters, so it may keep an inner hydrogen bond that they would really open. A free ligand, or an ion with only water's ligands, usually has the mean of two or three independent searches. Any CCSD(T) value with outer waters is ωB97M-V's, plus what CCSD(T) changes in the reaction without them, in which each proton is for this counted as H₃O⁺ less H₂O. There is none if a species has another form among the waters.", "free_energies": "All methods share the terms for nuclear motion: a rigid rotor with B3LYP-D4's unscaled harmonic vibrations, from differences of its forces, with Grimme's free-rotor entropy for modes under about 100 cm⁻¹. Small imaginary wavenumbers, which waters' nearly free turns often give, count as real. The terms include the spin's multiplicity and the symmetry number, which for a complex and its clusters is that of its donors on the nearest ideal polyhedron, halved if it's chiral and its ligand isn't. A linear complex has the whole molecule's, if that is larger. Other forms, conformers and orbital degeneracy aren't counted. Solutes are at 1 mol/L, and water is the pure liquid.", "energies": "Final energies are single points by PySCF, in the def2-TZVPD basis with density fitting, in SMD's continuum of water at 25 °C, with SMD18's radii for Br and I and at least 2 Å for each metal. Elements past Kr have def2's scalar-relativistic core potentials, and there is no other relativity, no spin–orbit coupling and no counterpoise correction. The second continuum is C-PCM, with 1.2 times the van der Waals radii (1.32 Å for H, and at least 2.4 Å for metals) and no surface tensions. The values in a vacuum are on the same structures. There most ions with two or more negative charges don't bind their last electrons, which only the basis holds in. CCSD(T) is a composite estimate of its basis limit in a vacuum, with ωB97M-V's solvation energy added: Hartree–Fock in quadruple zeta, MP2's correlation extrapolated from triple and quadruple zeta (both by PySCF), and Psi4's DLPNO-CCSD(T) less its local MP2 in triple zeta, with its normal cut-offs, but for a tight one on pairs and looser ones on triples. The bases are jun-cc-pV(n+d)Z for H, B to F and Al to Cl, cc-pwCVnZ for the d block, and aug-cc-pwCVnZ less its highest diffuse shell for the heavier p block, with core potentials from Cu on. The d block's outer cores and the heavier p block's d shells are correlated, and other cores are frozen. On 14 small reactions of ours, the local approximation was 0.014 eV (0.6% of their mean size) from canonical CCSD(T) on average, and at most 0.04 eV (3%), and bound every complex a little too weakly.", "water": "With outer waters, a water molecule's chemical potential is the step from (H₂O)₁₂ to (H₂O)₁₃, by the means of about 16 searches of each. Without them, it's that of one molecule in the continuum, at 55.34 mol/L.", "protons": "With outer waters, the proton's chemical potential is calculated, as the step from (H₂O)₁₂ to H⁺(H₂O)₁₂. Without them it isn't calculated: its hydration free energy is −1112.5 kJ/mol, which Tissandier and colleagues derived from measurements (as given by Kelly, Cramer and Truhlar, J. Phys. Chem. B 111, 408).", "properties": "Charges, spins and Wiberg's bond orders are of ωB97M-V's orbitals in SMD, in intrinsic atomic orbitals that are built on the free atoms' Hartree–Fock orbitals. The frontier levels are that calculation's too, where the lowest empty one is often a diffuse state, and the dipole is about the centre of mass.", "tests": "Of 464 species that were searched again with twice the starts, 13 came out over 14 kJ/mol lower with outer waters, which is 2.5 powers of ten in a constant, and 13 as much higher. The largest fall was 25 kJ/mol. Of 925 searches of outer waters on ions that had several, 1 ended over 25 kJ/mol above their middle one, or the lower of two. Such a stray is left out, but wouldn't be noticed in a complex with a ligand, which nearly always has only one. In 189 reactions with no outer waters, ωB97M-V/def2-QZVPPD was 2.9 kJ/mol from the main method on average (4.2% of their free energies' mean size). In 189 reactions with no outer waters, ωB97M-V by Psi4 was 0.9 kJ/mol from the main method on average (1.3% of their free energies' mean size).", "runs": "The runs below include those on rival forms, whose warnings needn't apply to the forms that are used."}, "results": [{"model": "with 12 outer waters", "equation": "[Sb(OH)₃] + NO₃⁻ + H⁺ ⇌ [Sb(NO₃)(OH)₂(H₂O)]", "known_error": "We found too few measured constants of this sort to check it. As a rough guide, this is the check of our binding constants. Against 553 binding constants that were measured, or follow from measured constants, ωB97M-V's values with 12 outer waters were 2.5 powers of ten off on average (50% of their mean size), with a mean error of +1.8.", "scatter": "Independent searches of one solute's outer waters scatter by about 6 kJ/mol, which here is a standard deviation of about 1.4 in the value.", "log₁₀ K of exchange": {"ωB97M-V": -0.1, "PBE0-D3(BJ)": -2.1, "r²SCAN-D4": -2.4}, "agreement": "The 3 methods agree in sign, and span 2.3. They share the structures and the model of the water, whose errors aren't in that spread."}, {"model": "with no outer waters", "equation": "[Sb(OH)₃] + NO₃⁻ + H₂O + H⁺ ⇌ [Sb(NO₃)(OH)₂(H₂O)₂]", "known_error": "We found too few measured constants of this sort to check it. As a rough guide, this is the check of our binding constants. Against 553 binding constants that were measured, or follow from measured constants, ωB97M-V's values with no outer waters were 9.3 powers of ten off on average (185% of their mean size), with a mean error of +9.3.", "log₁₀ K of exchange": {"ωB97M-V": -6.7, "PBE0-D3(BJ)": -4.5, "r²SCAN-D4": -4.7, "LC-ωPBE-D3(BJ)": -5.6, "CCSD(T)": -6.6}, "agreement": "The 5 methods agree in sign, and span 2.2, or 33% of ωB97M-V's value. They share the structures and the model of the water, whose errors aren't in that spread.", "in_another_continuum": {"ωB97M-V in C-PCM": -4.8}}], "free_energy's_parts_kJ_per_mol": {"ωB97M-V energy in a vacuum": -1428.0, "ωB97M-V SMD solvation": 245.9, "the protons' cited hydration": 1112.5, "B3LYP-D4 nuclear motion, with spin and symmetry": 107.9, "total with no outer waters": 38.3, "ωB97M-V change to the model with outer waters": -37.7, "total with 12 outer waters": 0.7}, "species": [{"species": "[Sb(OH)₃]", "spin": "singlet", "coordination_number": 3, "shape": "trigonal pyramidal", "bonds_to_the_centre": [{"donor": "OH", "B3LYP-D4_lengths_Å": [2.009, 2.013, 2.023], "ωB97M-V_bond_orders": [0.71, 0.71, 0.69]}], "ωB97M-V_charges_e": {"Sb": 1.64, "OH, on average": -0.55}, "most_positive_proton": {"on": "O", "ωB97M-V_charge_e": 0.399, "B3LYP-D4_bond_length_Å": 0.972}, "ωB97M-V_levels_eV": {"highest filled": -9.893, "lowest empty": 0.822}, "ωB97M-V_dipole_D": 8.41, "ωB97M-V_SMD_solvation_energy_kJ_per_mol": -112.7, "CCSD_T1_diagnostic": 0.017, "B3LYP-D4_zero_point_energy_kJ_per_mol": 98.9, "B3LYP-D4_symmetric_stretch_of_the_bonds_to_the_centre_cm⁻¹": 568, "symmetry_number": 3, "searched": {"relaxations by the learned potential": 264, "constitutions ranked by DFT": 8, "forms that DFT began to relax": 7}, "other_forms": [{"form": "[Sb(OH)₃(H₂O)]", "spin": "singlet", "shape": "seesaw", "donors": {"OH": 3, "H₂O": 1}, "free_energy_above_it_with_no_outer_waters_kJ_per_mol": {"ωB97M-V": 10.8, "PBE0-D3(BJ)": 11.5, "r²SCAN-D4": 9.5, "LC-ωPBE-D3(BJ)": 12.9}}], "forms_compared_with_outer_waters": {"about": "Each is from its own search, and as DFT left it. Their free energies are by ωB97M-V and the learned potential's vibrations, and are unsure by about 10 kJ/mol. ", "forms": [{"form": "[Sb(OH)₃]", "spin": "singlet", "shape": "trigonal pyramidal", "donors": {"OH": 3}, "free_energy_kJ_per_mol": 0}, {"form": "[Sb(OH)₃(H₂O)]", "spin": "singlet", "shape": "seesaw", "donors": {"OH": 3, "H₂O": 1}, "free_energy_kJ_per_mol": 4}]}, "its_clusters_with_outer_waters": [{"hydrogen_bonds_given_to_the_outer_waters": 3, "hydrogen_bonds_taken_from_them": 4, "ωB97M-V_charge_on_them_e": -0.1, "B3LYP-D4_bonds_to_the_centre_Å": {"OH": [2.003, 2.014, 2.031]}, "ωB97M-V_chemical_potential_less_that_with_no_outer_waters_kJ_per_mol": 12.0}, {"hydrogen_bonds_given_to_the_outer_waters": 3, "hydrogen_bonds_taken_from_them": 4, "ωB97M-V_charge_on_them_e": -0.09, "B3LYP-D4_bonds_to_the_centre_Å": {"OH": [2.003, 2.004, 2.029]}, "ωB97M-V_chemical_potential_less_that_with_no_outer_waters_kJ_per_mol": 17.4}]}, {"species": "NO₃⁻", "spin": "singlet", "ωB97M-V_most_negative_donor's_charge_e": -0.6, "ωB97M-V_levels_eV": {"highest filled": -9.76, "lowest empty": 1.329}, "ωB97M-V_dipole_D": 0.0, "ωB97M-V_SMD_solvation_energy_kJ_per_mol": -255.6, "CCSD_T1_diagnostic": 0.0188, "B3LYP-D4_zero_point_energy_kJ_per_mol": 36.6, "symmetry_number": 6, "searched": {"relaxations by the learned potential": 132, "constitutions ranked by DFT": 1, "forms that DFT began to relax": 1}, "its_clusters_with_outer_waters": [{"hydrogen_bonds_given_to_the_outer_waters": 0, "hydrogen_bonds_taken_from_them": 5, "ωB97M-V_charge_on_them_e": -0.22, "ωB97M-V_chemical_potential_less_that_with_no_outer_waters_kJ_per_mol": 8.0}, {"hydrogen_bonds_given_to_the_outer_waters": 0, "hydrogen_bonds_taken_from_them": 5, "ωB97M-V_charge_on_them_e": -0.22, "ωB97M-V_chemical_potential_less_that_with_no_outer_waters_kJ_per_mol": 6.3}, {"hydrogen_bonds_given_to_the_outer_waters": 0, "hydrogen_bonds_taken_from_them": 6, "ωB97M-V_charge_on_them_e": -0.24, "ωB97M-V_chemical_potential_less_that_with_no_outer_waters_kJ_per_mol": 8.5}]}, {"species": "[Sb(NO₃)(OH)₂(H₂O)₂]", "spin": "singlet", "coordination_number": 5, "shape": "distorted square pyramidal", "opposite_each_other": ["H₂O and O of NO₃", "H₂O and OH"], "bonds_to_the_centre": [{"donor": "O of NO₃", "B3LYP-D4_lengths_Å": [2.387], "ωB97M-V_bond_orders": [0.28]}, {"donor": "OH", "B3LYP-D4_lengths_Å": [1.997, 2.016], "ωB97M-V_bond_orders": [0.74, 0.71]}, {"donor": "H₂O", "B3LYP-D4_lengths_Å": [2.394, 2.858], "ωB97M-V_bond_orders": [0.27, 0.09]}], "ωB97M-V_charges_e": {"Sb": 1.65, "NO₃": -0.77, "OH, on average": -0.54, "H₂O, on average": 0.11}, "most_positive_proton": {"on": "O", "ωB97M-V_charge_e": 0.439, "B3LYP-D4_bond_length_Å": 0.973}, "ωB97M-V_levels_eV": {"highest filled": -10.183, "lowest empty": 0.616}, "ωB97M-V_dipole_D": 16.3, "ωB97M-V_SMD_solvation_energy_kJ_per_mol": -153.2, "CCSD_T1_diagnostic": 0.0164, "B3LYP-D4_zero_point_energy_kJ_per_mol": 232.4, "symmetry_number": 0.5, "searched": {"relaxations by the learned potential": 528, "constitutions ranked by DFT": 31, "forms that DFT began to relax": 14}, "other_forms": [{"form": "[Sb(NO₃)(OH)₂(H₂O)]", "spin": "singlet", "shape": "seesaw", "donors": {"O of NO₃": 1, "H₂O": 1, "OH": 2}, "free_energy_above_it_with_no_outer_waters_kJ_per_mol": {"ωB97M-V": -21.4, "PBE0-D3(BJ)": -20.3, "r²SCAN-D4": -21.0, "LC-ωPBE-D3(BJ)": -23.9}}, {"form": "[Sb(NO₃)(OH)₂]", "spin": "singlet", "shape": "trigonal pyramidal", "donors": {"O of NO₃": 1, "OH": 2}, "free_energy_above_it_with_no_outer_waters_kJ_per_mol": {"ωB97M-V": -17.4, "PBE0-D3(BJ)": -16.7, "r²SCAN-D4": -15.1, "LC-ωPBE-D3(BJ)": -22.1}}], "B3LYP-D4_harmonic_wavenumbers_cm⁻¹": "7 33 37 50 76 94 104 120 131 142 165 182 201 222 229 236 250 274 480 502 519 569 598 727 746 814 849 1038 1080 1312 1475 1571 1571 3582 3718 3755 3764 3797 3844", "B3LYP-D4_atoms_Å": "Sb 0.000 0.000 0.000; O 0.234 -1.443 -1.888; N 0.999 -1.342 -2.914; O 0.830 -2.130 -3.845; O 1.881 -0.469 -2.941; O 1.746 0.848 -0.468; O -1.068 1.249 -1.167; O 0.083 1.736 1.647; O 1.871 -1.968 0.890; H 2.745 -1.546 0.874; H -0.504 1.860 -1.671; H 0.871 2.301 1.551; H 1.713 -2.157 1.829; H 2.018 0.518 -1.350; H 0.121 1.383 2.553", "its_clusters_with_outer_waters": [{"its_form_in_this_cluster": {"form": "[Sb(NO₃)(OH)₂(H₂O)]", "spin": "singlet", "shape": "seesaw", "donors": {"O of NO₃": 1, "OH": 2, "H₂O": 1}}, "hydrogen_bonds_given_to_the_outer_waters": 3, "hydrogen_bonds_taken_from_them": 4, "ωB97M-V_charge_on_them_e": 0.03, "B3LYP-D4_bonds_to_the_centre_Å": {"O of NO₃": [2.518], "OH": [2.012, 2.027], "H₂O": [2.209]}, "ωB97M-V_chemical_potential_less_that_with_no_outer_waters_kJ_per_mol": 0.7}], "the_first_cluster's_B3LYP-D4_atoms_Å": "Sb 0.000 0.000 0.000; O 1.049 -1.471 -1.755; N 2.039 -1.217 -2.523; O 2.198 -1.904 -3.534; O 2.820 -0.293 -2.230; O 1.773 0.981 0.024; O -0.719 0.993 -1.596; O -0.614 1.654 1.329; O 1.322 -1.846 2.711; H 1.783 -0.976 2.694; H -0.812 1.957 -1.439; H -0.782 2.490 0.801; H 0.367 -1.654 2.846; H 2.337 0.608 -0.691; H -1.485 1.380 1.786; O -2.182 -0.573 -3.302; H -1.638 0.044 -2.757; H -3.058 -0.132 -3.357; O 1.198 -3.421 0.458; H 1.334 -2.803 1.219; H 1.311 -2.873 -0.338; O -0.780 3.607 -0.445; H 0.186 3.839 -0.454; H -1.273 4.440 -0.420; O -1.576 -3.397 0.835; H -0.616 -3.454 0.621; H -1.993 -2.934 0.073; O -2.784 0.686 2.347; H -3.250 0.550 1.490; H -2.393 -0.197 2.576; O 2.769 0.531 2.536; H 2.443 1.244 3.105; H 2.471 0.774 1.626; O -4.740 0.607 -2.986; H -4.846 1.525 -3.278; H -4.557 0.668 -2.025; O -2.977 -2.060 -1.157; H -2.631 -1.652 -1.995; H -3.728 -2.608 -1.429; O -3.716 0.470 -0.302; H -3.499 -0.471 -0.512; H -2.941 0.957 -0.630; O 1.909 3.677 -0.395; H 1.903 2.705 -0.204; H 2.302 4.087 0.390; O -1.474 -1.632 2.915; H -1.579 -2.285 2.175; H -1.772 -2.096 3.731; O -2.275 -2.839 5.285; H -3.093 -3.355 5.200; H -1.619 -3.479 5.603"}], "run_times": ["a search by a learned potential (OrbMol-v2, with a cheap continuum), with single points by B3LYP-D4 in C-PCM water in PySCF, 4 runs (3 to 15 atoms): 18 to 166 s each on 8 vCPUs (AMD EPYC).", "relaxation of the likeliest forms by B3LYP-D4 in C-PCM water, in PySCF, 4 runs (3 to 13 atoms): 17 to 179 s each on 4 vCPUs (AMD EPYC, Intel Xeon).", "a search by a learned potential (OrbMol-v2, with a cheap continuum), with single points and forces by B3LYP-D4 in C-PCM water in PySCF, 3 runs (12 to 15 atoms): 109 to 281 s each on 8 vCPUs (AMD EPYC, Intel Xeon).", "vibrations by B3LYP-D4 in C-PCM water, in PySCF, 5 runs (3 to 10 atoms): 5 to 179 s each on 4 vCPUs (AMD EPYC, Intel Xeon).", "def2-TZVPD single points in PySCF, in four functionals in SMD water, and in ωB97M-V also in C-PCM and a vacuum, 13 runs (3 to 15 atoms): 11 to 349 s each on 4 vCPUs (AMD EPYC, Intel Xeon).", "a search for forms with more bound waters by a learned potential (OrbMol-v2, with a cheap continuum), with single points by B3LYP-D4 in C-PCM water in PySCF (13 atoms): 38 s on 8 vCPUs (AMD EPYC).", "a search of outer waters by a learned potential (OrbMol-v2, with a cheap continuum), 9 runs (40 to 51 atoms): 504 to 760 s each on 32 vCPUs (AMD EPYC, Intel Xeon).", "relaxation with outer waters by B3LYP-D4 in C-PCM water, in PySCF, 9 runs (40 to 51 atoms): 320 to 1,140 s each on 16 vCPUs (AMD EPYC, Intel Xeon).", "def2-TZVPD single points in PySCF, in three functionals in SMD water, 6 runs (43 to 51 atoms): 534 to 1,167 s each on 16 vCPUs (AMD EPYC, Intel Xeon).", "vibrations with outer waters by B3LYP-D4 in C-PCM water, in PySCF, 7 runs (40 to 51 atoms): 1,091 to 2,424 s each on 32 vCPUs (AMD EPYC, Intel Xeon).", "def2-TZVPD single points in PySCF, in three functionals in SMD water, 3 runs (40 atoms): 1,095 to 1,129 s each on 8 vCPUs (Intel Xeon).", "relaxation of the likeliest forms by B3LYP-D4 in C-PCM water, in PySCF, 3 runs (12 to 15 atoms): 82 to 468 s each on 8 vCPUs (AMD EPYC, Intel Xeon).", "vibrations by B3LYP-D4 in C-PCM water, in PySCF, 2 runs (12 to 15 atoms): 96 to 205 s each on 16 vCPUs (AMD EPYC, Intel Xeon)."]}